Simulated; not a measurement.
{"formula": "Ba5Bi5O13", "space_group": "C2", "property": "band gap under pressure", "method": {"name": "r²SCAN, from cells of slightly less and more volume with the shape and atoms relaxed, at 0 K", "program": "dft", "known_error": "In our tests of r²SCAN on nine mostly stiff crystals without moments, the gap's dE/d ln V was on average 1.0 eV from the measured one and its dE/dP 7 meV per GPa, though a soft crystal's error per GPa can be many times that."}, "notes": ["The slopes leave out spin–orbit coupling, which can change them."], "caution": "Some of these results are doubtful; see the notes after them.", "structure": {"cell": {"a": 11.178, "b": 5.965, "c": 25.752, "beta": 101.39}, "sites": [["Ba", "4c", 0.0749, 0, 0.1492], ["Ba", "4c", 0.0407, 0.5962, 0.6512], ["Ba", "4c", 0.1573, 0.1412, 0.4541], ["Ba", "4c", 0.148, 0.4428, 0.9593], ["Ba", "4c", 0.221, 0.0389, 0.7501], ["Bi", "2a", 0, 0.9656, 0], ["Bi", "2b", 0, 0.6395, 0.5], ["Bi", "4c", 0.1181, 0.0607, 0.3006], ["Bi", "4c", 0.0742, 0.5214, 0.8011], ["Bi", "4c", 0.2267, 0.4703, 0.1059], ["Bi", "4c", 0.1904, 0.1181, 0.6029], ["O", "4c", 0.0004, 0.323, 0.2656], ["O", "4c", 0.0133, 0.813, 0.7442], ["O", "4c", 0.0886, 0.5384, 0.1684], ["O", "4c", 0.0294, 0.1355, 0.6325], ["O", "4c", 0.1612, 0.9429, 0.9547], ["O", "4c", 0.1074, 0.655, 0.4423], ["O", "4c", 0.1223, 0.4063, 0.5426], ["O", "4c", 0.0771, 0.2446, 0.0509], ["O", "4c", 0.1262, 0.9047, 0.539], ["O", "4c", 0.1487, 0.7511, 0.0683], ["O", "4c", 0.2485, 0.3325, 0.3442], ["O", "4c", 0.1336, 0.192, 0.8437], ["O", "4c", 0.2306, 0.0484, 0.2433]], "relaxed_in": "r²SCAN", "starting_structure": "a calculated one from the Alexandria database"}, "values": {"gap_slope_with_pressure_meV_per_GPa": null, "gap_slope_with_log_volume_eV": null, "least_direct_gap_slope_with_log_volume_eV": null, "hydrostatic_bulk_modulus_GPa": 47.9}, "ground_state": {"method": "r²SCAN", "program": "dft", "energy_above_hull_meV_per_atom": 57, "band_gap_eV": 0.64, "band_gap_with_spin_orbit_eV": 0.63, "magnetic_order": "none"}, "notes_on_the_results": {"notes": ["With 2% less and more volume (steps of 0.02 in ln V), and the shape and atoms relaxed, the pressure changes by +1.06 and −0.86 GPa, which is a bulk modulus of 47.9 GPa. Each 1% of volume changes a by 0.45%, b by 0.07% and c by 0.50%, and the angles too.", "The r²SCAN gap changes by −112 meV when squeezed and by +147 meV when stretched. Those make no single slope. The squeezed side alone gives a dE/d ln V of 5.60 eV and the stretched side 7.35, and neither counts as a result.", "The least direct gap changes by −112 meV when squeezed and by +147 meV when stretched. Those make no single slope. The squeezed side alone gives a dE/d ln V of 5.60 eV and the stretched side 7.35, and neither counts as a result.", "Its elastic constants didn't settle whether the structure is mechanically stable, and these results are for it with its symmetry kept.", "The remaining notes are on the crystal's structure and ground state.", "The crystal's relaxation moved far from the starting structure.", "The ground state's band edges weren't searched for again with spin–orbit coupling, so its gap with that may be too wide.", "At its size, the gap in r²SCAN is typically 20 to 40% too narrow, by our tests, and can be under half the real one."]}, "run_times": {"this_property": ["r²SCAN relaxation in a fixed cell, 9 runs (46 atoms, 60 k-points): from 92 s (4 steps) to 3.9 min (11 steps) on 16 vCPUs (AMD EPYC), summing to 27 min.", "r²SCAN single point with band energies, 3 runs (46 atoms, 36 k-points, bands at 28 k-points): 41 to 43 s each on 16 vCPUs (AMD EPYC), summing to 2.1 min.", "Together these used 7.7 vCPU-hours."]}}